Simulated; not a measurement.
{"formula": "LaNiIn", "space_group": "C2/m", "property": "orbital make-up of the electronic states", "method": {"name": "r²SCAN, with Löwdin's projections of the states", "program": "our DFT code", "known_error": "In our tests on 61 crystals, our DFT code and VASP agreed within 0.05 eV on a centre and 1 point on a share nine times in ten, but another choice of orbitals often changes a share by 10 to 60% of itself, and typically moves a centre by 0.1 eV, or by 0.3 for an early metal's d and 0.7 for a metal's p."}, "notes": ["Our DFT code projects the states on free atoms' orbitals, made orthogonal by Löwdin's method, and our own script averages over energy, so counts and shares are approximate.", "A shell's centre is the mean energy of the middle 80% of its filled states, over all its element's atoms, and its marks are the means around their 10% and 90% points. Its count includes its share of the bonds, so a formally empty shell has one too.", "Energies are from the Fermi level, and states are counted down to −12 eV, or −17 for La 5d, In 5s and In 5p. A shell may have gaps between its marks, so its centre is a mean and needn't be a level. Weight in a distant band can pull a mark far out, and the centre too.", "Densities of states are of both spins, and are converged to about 5%, except beside narrow peaks and in dips. Those at the Fermi level are averaged over about 0.1 eV, so beside a steep edge they take in its tail.", "The rest of the states lies in shells that aren't named, such as most elements' outer s, or in no orbital, as between the atoms. Most metals' empty p shells aren't projected on, so their neighbours' counts and shares take in part of that weight.", "The d shell of La is wide enough to take in part of the neighbours' states, so its weight in the filled states and at the Fermi level can be too high.", "The f shell of La is empty in the free atom, so its count is mixed in from other states, and its weight in the filled states and at the Fermi level depends much on the projection.", "These states are calculated without spin–orbit coupling, which would split In 5p."], "structure": {"cell": {"a": 11.88, "b": 4.552, "c": 5.168, "beta": 101.25}, "sites": [["La", "4i", 0.1299, 0, 0.3126], ["Ni", "4i", 0.206, 0, 0.8649], ["In", "4i", 0.4111, 0, 0.1966]], "relaxed_in": "r²SCAN", "starting_structure": "a calculated one from the Open Quantum Materials Database"}, "values": {"filled_shells": {"La 5d": {"electrons_per_atom": 2.3, "centre_eV": -2.34, "lower_mark_eV": -5.5, "upper_mark_eV": -0.5}, "La 4f": {"electrons_per_atom": 0.2, "centre_eV": -1.66, "lower_mark_eV": -3.2, "upper_mark_eV": -0.4}, "Ni 3d": {"electrons_per_atom": 8.9, "centre_eV": -2.03, "lower_mark_eV": -2.8, "upper_mark_eV": -1.2}, "In 5s": {"electrons_per_atom": 1.1, "centre_eV": -5.98, "lower_mark_eV": -7.2, "upper_mark_eV": -2.9}, "In 5p": {"electrons_per_atom": 2.2, "centre_eV": -2.22, "lower_mark_eV": -4.7, "upper_mark_eV": -0.6}}, "states_at_the_fermi_level_per_eV_per_atom": 0.53, "mean_states_per_eV_per_atom_in_ranges_from_the_fermi_level": {"−1.5 to 0 eV": 0.77, "−0.3 to 0 eV": 0.44, "0 to 0.3 eV": 0.64, "0 to 1.5 eV": 0.72}, "shares_at_the_fermi_level_percent": {"La 5d": 41, "Ni 3d": 24, "In 5p": 16, "La 4f": 4, "In 5s": 2, "the rest": 13}, "states_at_the_fermi_level_per_eV_per_atom_of_its_element": {"La 5d": 0.65, "La 4f": 0.059, "Ni 3d": 0.39, "In 5s": 0.027, "In 5p": 0.26}}, "ground_state": {"method": "r²SCAN", "program": "our DFT code", "energy_above_hull_meV_per_atom": 0, "magnetic_order": "none"}, "notes_on_the_results": {"notes": ["Within 1.5 eV of the Fermi level the density of states, per eV and atom and averaged over about 0.1 eV, is highest (1.89) at the lower end of that range. Within 1.5 eV of the Fermi level it is lowest (0.43) at −0.20 eV."]}, "run_times": {"this_property": ["Our DFT code, r²SCAN single point with density of states (6 atoms, 567 k-points, 3,328-point k-mesh for the density of states): 36 s on 16 vCPUs (AMD EPYC)."]}}